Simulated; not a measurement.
{"formula": "HfTaSnC", "space_group": "P-3m1", "property": "relaxed structure and formation energy", "method": {"name": "r²SCAN", "program": "dft", "known_error": "On alloys and other crystals with few anions or none in our tests, it missed measured formation enthalpies by 0.05 eV per atom and volumes by 1.5% on average. Its competing phases and elements may have used any of our builds. Put on one zero, their energies agreed within 0.13 meV per atom in nine of ten, but about one magnetic run in fifty ended in another state."}, "notes": ["A learned potential took the relaxation's first steps, and DFT finished it. No distortion of lower symmetry was looked for, except any that an order of spins or orbitals brings, so the crystal may be unstable against one.", "The values with spin–orbit coupling rest on a further run, with no atom moved. All the others leave it out.", "The hull is built from a list of measured and predicted phases of these elements, in the same method. Most of those were relaxed by a learned potential and then loosely by DFT, which in a few left the potential's cell as it was.", "In our tests the cohesive energies of 22 transition metals missed by 0.4 eV per atom on average, and a compound carries its elements' errors in proportion.", "The states at the Fermi level are averaged over about 0.1 eV.", "A label such as C1 counts that element's sites, in the structure's order.", "Our list of phases has no other structure of this formula, so none was compared.", "r²SCAN puts grey tin, the reference for Sn, about 0.1 eV per atom too far below white tin, the metal (against the real difference in Mehl et al., arXiv:2010.07168). So a metal's formation energy can be about 0.1 eV too high for each Sn atom, as our fit to measured intermetallics also finds, with a wide scatter. That changes its energy above the hull only where elemental Sn is a competing phase."], "structure": {"cell": {"a": 3.295, "c": 14.004}, "sites": [["Hf", "2d", "1/3", "2/3", 0.0885], ["Ta", "2d", "1/3", "2/3", 0.4206], ["Sn", "2d", "1/3", "2/3", 0.7417], ["C", "1a", 0, 0, 0], ["C", "1b", 0, 0, 0.5]], "relaxed_in": "r²SCAN", "before_relaxation": {"source": "a calculated one from the Open Quantum Materials Database", "space_group": "P-3m1", "cell": {"a": 3.3, "c": 14.128}, "sites": [["Hf", "2d", "1/3", "2/3", 0.0873], ["Ta", "2d", "1/3", "2/3", 0.4199], ["Sn", "2d", "1/3", "2/3", 0.7424], ["C", "1a", 0, 0, 0], ["C", "1b", 0, 0, 0.5]]}}, "values": {"formation_energy_eV_per_atom": -0.607, "energy_above_hull_meV_per_atom": 71, "cohesive_energy_eV_per_atom": 6.91, "band_gap_eV": 0.0, "states_at_fermi_level_per_eV_per_atom": 0.32, "unenhanced_sommerfeld_coefficient_mJ_per_K2_per_mol_of_atoms": 0.75, "density_g_per_cm3": 12.36, "volume_Å3_per_atom": 16.46, "magnetic_order": "none", "formation_energy_with_spin_orbit_eV_per_atom": -0.608, "band_gap_with_spin_orbit_eV": 0.0, "states_at_fermi_level_with_spin_orbit_per_eV_per_atom": 0.32, "dimensions_of_bonding": 3, "is_polar": false, "nearest_neighbours_Å": {"Ta–C": 2.2, "Hf–C": 2.27, "Ta–Sn": 2.96}, "neighbours": {"Hf": "3 C at 2.27 Å, 3 Sn at 3.05 Å and 9 Hf (3 at 3.12 and 6 at 3.29 Å)", "Ta": "3 C at 2.20 Å, 9 Ta (3 at 2.93 and 6 at 3.29 Å) and 3 Sn at 2.96 Å", "Sn": "3 Ta at 2.96 Å, 3 Hf at 3.05 Å and 6 Sn at 3.29 Å [anticuboctahedron]", "C1": "6 Hf at 2.27 Å [CHf₆ octahedron, angles 87 to 93°]", "C2": "6 Ta at 2.20 Å [CTa₆ octahedron, angles 83 to 97°]"}, "lowest_mixture_of_other_formulas": [{"formula": "Hf2SnC", "space_group": "P6_3/mmc", "share_of_atoms": 0.5, "formation_energy_eV_per_atom": -0.833, "structure_is_from": "the Materials Project"}, {"formula": "Ta2C", "space_group": "P-3m1", "share_of_atoms": 0.375, "formation_energy_eV_per_atom": -0.698, "structure_is_from": "the Materials Project"}, {"formula": "Sn", "share_of_atoms": 0.125}], "energy_above_that_mixture_meV_per_atom": 71}, "notes_on_the_results": {"notes": ["Through its 3 C, Hf shares edges with 3 Hf, and corners with 9 Hf (Hf–C–Hf 93 to 180°). Through its 3 C, Ta shares edges with 3 Ta, and corners with 9 Ta (Ta–C–Ta 97 to 180°). That count leaves out Sn.", "The formation energy is relative to hcp Hf, bcc Ta, grey Sn and graphite.", "No lower state came from starting with parallel spins."]}, "run_times": {"relaxation_and_ground_state": ["The learned potential PET-MAD, first guess at the structure, which DFT may not use (8 atoms): 10 s on 4 vCPUs (AMD EPYC).", "r²SCAN single point, 5 runs (8 atoms): from 6 s (324 k-points, light settings) to 13 s (900 k-points) on 4 vCPUs (AMD EPYC), summing to 46 s.", "r²SCAN relaxation (8 atoms, 288 k-points, 6 steps): 18 s on 4 vCPUs (AMD EPYC).", "r²SCAN single point with band energies (8 atoms, 432 k-points, bands at 221 k-points): 6 s on 16 vCPUs (AMD EPYC).", "r²SCAN single point with density of states (8 atoms, 162 k-points, 1,296-point k-mesh for the density of states): 12 s on 4 vCPUs (AMD EPYC).", "r²SCAN+SOC single point with density of states (8 atoms, 162 k-points, 1,296-point k-mesh for the density of states): 12 s on 16 vCPUs (AMD EPYC).", "Together these used 11 vCPU-minutes."]}}